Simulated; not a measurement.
{"subject": "Segregation of Ti in place of Ni to the Σ5 (210)[001] symmetric tilt boundary of NiSi2 (fluorite)", "series": ["Guests in place of Ni at the Σ5 (210)[001] symmetric tilt boundary of NiSi2 (fluorite), in which the guest changes", "Ti in place of Ni at the grain boundaries of NiSi2 (fluorite), in which the boundary changes"], "method": "Plane-wave PAW r²SCAN, at a cutoff of 480 eV, with no spin–orbit coupling, zero-point energy or entropy. The periodic cell has 252 sites and one guest for every 1.30 nm² of the boundary, 10.8 Å from its images. Its size is fixed, and its second boundary, whose atoms are held, is 12.9 Å away. The learned potential PET-MAD proposed forms at the boundary from 66 starts. r²SCAN relaxed 7 of those forms, mostly the likeliest to be lowest. The perfect crystal, in a cell of 96 sites, was searched likewise. Throughout, the perfect crystal included, the guest replaces one Ni atom. It may prefer another sort of site, which isn't compared here. A guest beside a vacancy wasn't tried, and a large one may lie lower there. Relaxations ran to 0.015 eV/Å, looser than the program's default, on 3 k-points with a Gaussian smearing of 0.25 eV. Each energy is a single point on 19 k-points, at a smearing of 0.15 eV, with a search for lower electronic states, extrapolated to no smearing. In those the program solves a few k-points and interpolates to the rest, which isn't its default, and the search's trials take a coarser mesh. The other cells' meshes are about as dense. The other methods are such single points on r²SCAN's lowest structures, scaled to their own volume of NiSi2: PBEsol (360 eV, lengths × 1.0007) and RPBE (360 eV, lengths × 1.0174). Neighbours are an element's atoms up to 1.25 times as far as its nearest. A segregation energy is a form's energy less that of the guest's lowest form in the perfect crystal, so a negative one means that the boundary binds it. Whether the guest would dissolve or precipitate isn't tested.", "known_errors": "In our tests on 6 cases in conducting compounds, twice the area moved the lowest segregation energy by 0.03 eV on average (3% of the mean size, and at most 0.05 eV), and the change in the work of separation by 0.02 eV on average (2% of the mean size, and at most 0.03 eV). Harder searches on other potentials found a form over 0.05 eV lower, in the bulk or at the boundary, in 1 of 20 random cases, and on the faces in 1 of 20. The wider cells were of NiAl, RuAl and TiN, the searches were in those, ZrN and TaN, and neither had a silicide or an antisite. ", "lab_check": "Too few measurements could be compared to pass or fail our segregation energies in conducting compounds. Against the only one, a loosely measured free energy in NiAl, r²SCAN bound the guest too strongly, by 438% of the measured size.", "clean_boundary": {"method": "r²SCAN", "crystal": "fluorite", "sigma": 5, "disorientation_deg": 36.87, "energy_J_m2": 0.953, "excess_volume_A": 0.22, "roomiest_hole_radius_A": 2.45, "roomiest_hole_radius_in_the_bulk_A": 2.33, "repeat_in_coincidence_cells": 2, "found_by": "A search of 6,243 trials on interatomic potentials, ranked by the learned PET-MAD, varied the grains' slide, the boundary's number of atoms and its repeat, at the crystal's composition. r²SCAN relaxed the lowest candidates, and this is the lowest of those that ended soundly, or the simplest that ties with it. Another form lies within 3% of its energy."}, "in_the_perfect_crystal": [{"form": "off its site, with one Ni site left empty 2.6 Å away", "r²SCAN": {"site_without_the_guest": {"neighbours": "8 Si at a mean 2.33 Å", "Voronoi_volume_A3": 11.0}, "guest_off_that_site_A": 2.62, "guest_to_neighbours_A": {"Si": [2.44, 2.44, 2.44, 2.44, 2.49, 2.49, 2.49, 2.49], "Ni": [2.79, 2.79, 2.79, 2.79, 2.8]}, "guest_Voronoi_volume_A3": 11.6, "largest_move_of_the_host_A": 0.15, "guest_Bader_charge_e": 1.1, "guest_Hirshfeld_moment_muB": 0.0}, "PBEsol": {"guest_Hirshfeld_moment_muB": 0.0}, "RPBE": {"guest_Hirshfeld_moment_muB": 0.0}}], "at_the_boundary": [{"form": "in place of Ni, 0.4 Å from the plane (the roomiest site)", "such_places_per_nm2": 1.54, "r²SCAN": {"site_without_the_guest": {"neighbours": "9 Si at a mean 2.49 Å", "Voronoi_volume_A3": 12.9}, "guest_to_neighbours_A": {"Si": [2.48, 2.5, 2.52, 2.56, 2.61, 2.63, 2.65, 2.66, 2.67]}, "guest_Voronoi_volume_A3": 14.6, "largest_move_of_the_host_A": 0.2, "guest_Bader_charge_e": 1.21, "guest_Hirshfeld_moment_muB": 0.0, "segregation_energy_eV": -2.05}, "PBEsol": {"guest_Hirshfeld_moment_muB": 0.0}, "RPBE": {"guest_Hirshfeld_moment_muB": 0.0}}, {"form": "in place of Ni, on the plane", "such_places_per_nm2": 1.54, "r²SCAN": {"site_without_the_guest": {"neighbours": "8 Si at a mean 2.45 Å and 1 Ni at a mean 2.59 Å", "Voronoi_volume_A3": 12.6}, "guest_to_neighbours_A": {"Si": [2.47, 2.52, 2.53, 2.53, 2.59, 2.62, 2.65, 2.66], "Ni": [2.59]}, "guest_Voronoi_volume_A3": 14.3, "largest_move_of_the_host_A": 0.26, "guest_Bader_charge_e": 1.26, "guest_Hirshfeld_moment_muB": 0.0, "segregation_energy_eV": -1.56}}, {"form": "off its site, on the plane, with one Ni site left empty 2.6 Å away", "such_places_per_nm2": 1.54, "r²SCAN": {"site_without_the_guest": {"neighbours": "6 Si at a mean 2.40 Å and 3 Ni at a mean 2.51 Å", "Voronoi_volume_A3": 12.4}, "guest_off_that_site_A": 2.57, "guest_to_neighbours_A": {"Si": [2.54, 2.58, 2.59, 2.63, 2.65, 2.66, 2.68, 2.7, 2.81], "Ni": [2.74, 2.8, 2.85, 2.95, 2.97, 3.2]}, "guest_Voronoi_volume_A3": 13.7, "largest_move_of_the_host_A": 0.34, "guest_Bader_charge_e": 1.28, "guest_Hirshfeld_moment_muB": 0.0, "segregation_energy_eV": -1.51}}, {"form": "off its site, on the plane, with one Ni site left empty 2.8 Å away", "such_places_per_nm2": 1.54, "r²SCAN": {"site_without_the_guest": {"neighbours": "7 Si at a mean 2.29 Å", "Voronoi_volume_A3": 11.7}, "guest_off_that_site_A": 2.81, "guest_to_neighbours_A": {"Si": [2.54, 2.54, 2.57, 2.6, 2.6, 2.61, 2.66, 2.75, 2.84], "Ni": [2.64, 2.73, 2.83, 2.86, 2.88]}, "guest_Voronoi_volume_A3": 13.0, "largest_move_of_the_host_A": 0.39, "guest_Bader_charge_e": 1.29, "guest_Hirshfeld_moment_muB": 0.0, "segregation_energy_eV": -1.05}}, {"form": "off its site, 0.2 Å from the plane, with one Ni site left empty 3.0 Å away", "such_places_per_nm2": 1.54, "r²SCAN": {"site_without_the_guest": {"neighbours": "8 Si at a mean 2.35 Å", "Voronoi_volume_A3": 11.2}, "guest_off_that_site_A": 2.96, "guest_to_neighbours_A": {"Si": [2.48, 2.57, 2.6, 2.61, 2.61, 2.63, 2.63, 2.65, 2.65], "Ni": [2.82, 2.86, 2.9, 2.92, 3.06]}, "guest_Voronoi_volume_A3": 13.2, "largest_move_of_the_host_A": 0.33, "guest_Bader_charge_e": 1.28, "guest_Hirshfeld_moment_muB": 0.0, "segregation_energy_eV": -0.96}}, {"form": "off its site, 0.2 Å from the plane, with one Ni site left empty 2.9 Å away", "such_places_per_nm2": 1.54, "r²SCAN": {"site_without_the_guest": {"neighbours": "7 Si at a mean 2.29 Å", "Voronoi_volume_A3": 11.6}, "guest_off_that_site_A": 2.93, "guest_to_neighbours_A": {"Si": [2.48, 2.57, 2.58, 2.59, 2.6, 2.62, 2.63, 2.65, 2.66], "Ni": [2.84, 2.88, 2.89, 2.94, 2.99]}, "guest_Voronoi_volume_A3": 13.2, "largest_move_of_the_host_A": 0.33, "guest_Bader_charge_e": 1.26, "guest_Hirshfeld_moment_muB": 0.0, "segregation_energy_eV": -0.72}}, {"form": "off its site, 3.0 Å from the plane, with one Ni site (the tightest) left empty 2.6 Å away", "such_places_per_nm2": 1.54, "r²SCAN": {"site_without_the_guest": {"neighbours": "7 Si at a mean 2.29 Å and 1 Ni at a mean 2.43 Å", "Voronoi_volume_A3": 10.7}, "guest_off_that_site_A": 2.58, "guest_to_neighbours_A": {"Si": [2.4, 2.43, 2.45, 2.47, 2.47, 2.5, 2.52, 2.55], "Ni": [2.74, 2.76, 2.8, 2.81, 3.18]}, "guest_Voronoi_volume_A3": 11.8, "largest_move_of_the_host_A": 0.41, "guest_Bader_charge_e": 1.11, "guest_Hirshfeld_moment_muB": 0.0, "segregation_energy_eV": -0.16}}], "lowest_form": {"segregation_energy_eV": {"r²SCAN": -2.05, "PBEsol": -1.61, "RPBE": -1.55}, "agreement": "The methods agree on the sign. In r²SCAN, PBEsol and RPBE the boundary binds the guest. They span 0.50 eV, or 24% of the largest."}, "cohesion": {"method": "The cell is parted at the weakest cut that was found for the clean boundary (others may be as weak) by 13 Å of vacuum, with a dipole correction, and relaxed. The change in the work of separation is the guest's energy on the faces less that in its lowest form at the boundary (Rice and Wang's measure), so a positive one strengthens it and a negative one embrittles it. This is ideal brittle parting, with no plasticity, and it matters only as far as the guest gathers there. r²SCAN relaxed 3 of the potential's forms on the faces.", "lab_check": "Too few measurements could be compared to pass or fail our changes to cohesion in conducting compounds. r²SCAN had the right sign for 0 of 2 guests that mechanical tests find to strengthen NiAl's boundaries, or for 2 of 2 with the guest left where the cut finds it. No other compound was checked.", "with_the_guest_in_its_lowest_form_on_or_just_under_either_face": {"form": "2.5 Å beneath the outermost plane of a face that ends in Si, with one Ni site left empty 2.0 Å away", "r²SCAN": {"site_without_the_guest": {"neighbours": "5 Si at a mean 2.46 Å and 2 Ni at a mean 2.42 Å"}, "guest_off_that_site_A": 2.0, "guest_to_neighbours_A": {"Si": [2.4, 2.41, 2.49, 2.53, 2.55, 2.62, 2.64], "Ni": [2.75, 2.75, 2.78, 2.83, 2.91]}, "guest_Voronoi_volume_A3": 15.4, "largest_move_of_the_host_A": 0.53, "guest_Bader_charge_e": 1.25, "guest_Hirshfeld_moment_muB": 0.0, "change_in_work_function_eV": -0.04, "segregation_energy_eV": -2.1}, "PBEsol": {"guest_Hirshfeld_moment_muB": 0.0}, "RPBE": {"guest_Hirshfeld_moment_muB": 0.0}, "change_in_work_of_separation_eV_per_guest": {"r²SCAN": -0.05, "PBEsol": -0.14, "RPBE": -0.15}, "at_this_coverage": {"r²SCAN": {"J_m2": -0.01, "percent_of_the_clean_work": -0.3}}, "agreement": "In PBEsol and RPBE it lowers the work of separation of the boundary. In r²SCAN the value is within 0.05 eV of zero. They span 0.10 eV, or 67% of the largest."}, "with_the_guest_left_where_that_cut_finds_it": {"form": "in place of Ni, in the outermost plane of a face that ends in Si", "r²SCAN": {"site_without_the_guest": {"neighbours": "6 Si at a mean 2.33 Å"}, "guest_off_that_site_A": 0.55, "guest_to_neighbours_A": {"Si": [2.48, 2.54, 2.56, 2.57, 2.6, 2.66]}, "largest_move_of_the_host_A": 0.4, "guest_Bader_charge_e": 1.25, "guest_Hirshfeld_moment_muB": 0.0, "change_in_work_function_eV": -0.24, "segregation_energy_eV": -1.75}, "PBEsol": {"guest_Hirshfeld_moment_muB": 0.0}, "RPBE": {"guest_Hirshfeld_moment_muB": 0.0}, "change_in_work_of_separation_eV_per_guest": {"r²SCAN": 0.29, "PBEsol": 0.31, "RPBE": 0.26}, "at_this_coverage": {"r²SCAN": {"J_m2": 0.04, "percent_of_the_clean_work": 1.7}}, "agreement": "The methods agree on the sign. In r²SCAN, PBEsol and RPBE it raises the work of this parting, which isn't the easiest. They span 0.05 eV, or 16% of the largest."}}, "structure": {"about": "The lowest form at the boundary, relaxed in r²SCAN, in Å, from the guest outwards. The boundary is normal to z.", "cell": [[10.772, 0.0, 0.0], [5.386, 12.044, 0.0], [0.0, 0.0, 25.739]], "atoms": "Ti 0.00 0.00 0.00; Si -1.45 2.01 -0.01; Si -1.29 -1.77 1.21; Si 1.26 2.17 0.17; Si 1.22 -1.87 -1.26; Si 1.21 0.47 -2.27; Si 1.51 -1.82 1.15; Si 1.28 0.59 2.24; Si -1.39 0.52 -2.21; Si -1.42 0.60 2.18; Si -2.76 -2.01 -0.67; Ni 2.53 2.26 -1.79; Ni -0.01 -3.66 1.75; Ni -2.79 2.33 -1.82; Ni 2.79 2.32 1.86; Ni -2.75 -1.29 -2.81; Ni -2.82 2.47 1.79; Ni 2.70 -1.30 -2.88; Ni 2.57 -1.21 3.06; Ni -2.82 -1.20 2.87; Ni 0.04 -3.80 -1.80; Ni -0.11 1.21 4.04; Ni -0.08 1.12 -4.11; Si -1.44 -4.03 -0.08; Si 1.43 -4.11 -0.02; Si 3.97 1.98 -0.04; Si -1.15 4.21 1.10; Ni 4.00 -1.79 1.18; Si 4.01 0.39 2.12; Si 4.01 0.52 -2.17; Ni 1.29 4.26 1.17; Si 4.12 -1.77 -1.09; Si 1.44 4.26 -1.10; Si -4.18 2.00 -0.06; Si -4.15 0.44 -2.12; Si -4.15 0.59 2.15; Si 1.24 2.95 -3.49; Si -1.71 4.26 -1.22; Si 1.28 3.04 3.43; Si -1.42 2.91 -3.50; Si -1.40 -3.08 -3.41; Si -1.42 -3.00 3.48; Si -4.37 -1.70 1.10; Si 1.25 -3.00 3.56; Si 1.29 -0.66 -4.63; Si -1.43 -0.69 -4.60; Si 1.30 -3.09 -3.53; Si -1.47 3.02 3.56; Si 1.22 -0.56 4.72; Si -1.46 -0.56 4.65; Ni 5.29 0.07 -0.08; Ni -0.09 4.74 -2.81; Ni -0.15 4.81 3.05; Si -4.09 -4.03 -0.06; Si 3.69 4.34 1.14; Ni -0.15 -2.37 5.32; Ni -0.06 -2.44 -5.30; Si -1.46 -5.42 2.14; Si 3.96 2.98 -3.42; Si 1.34 -5.47 2.21; Si 3.99 -2.98 3.43; Si -1.45 -5.58 -2.12; Si 3.99 -3.08 -3.54; Si 4.01 3.03 3.56; Si -4.13 -3.04 -3.43; Si 3.99 -0.65 -4.66; Si -4.10 -0.67 -4.58; Si 1.37 -5.65 -2.13; Si 3.96 -0.57 4.72; Si -4.11 -3.00 3.54; Si 1.29 1.78 -5.82; Si 1.25 1.86 5.83; Si -4.12 -0.60 4.68; Si -1.42 1.75 -5.85; Si -1.46 1.84 5.84; Ni -2.60 5.98 0.30; Ni -2.77 -5.94 -0.09; Si 5.21 3.98 -0.68; Ni 5.31 1.12 -3.99; Ni -5.33 -3.74 1.81; Ni 5.33 1.16 3.99; Ni 2.60 -4.81 4.04; Ni -2.75 -4.84 3.97; Ni -2.78 -4.89 -3.97; Ni 2.62 -4.92 -4.05; Ni 2.62 3.61 -5.27; Ni 2.62 -0.02 -6.42; Ni -5.55 -3.76 -1.80; Ni -2.75 3.57 -5.31; Ni 2.62 3.66 5.32; Ni -2.78 -0.05 -6.39; Ni 2.60 0.08 6.50; Ni -2.79 0.05 6.47; Ni -2.84 3.67 5.34; Si -4.07 -5.51 -2.16; Si 1.26 5.38 -4.61; Si 3.96 1.77 -5.77; Si -1.40 5.36 -4.63; Si -4.07 -5.63 2.12; Si 3.96 1.82 5.82; Si 1.24 -4.18 5.84; Si 1.27 5.46 4.70; Si -1.43 -4.26 -5.78; Si -4.12 1.76 -5.79; Si 1.28 -4.28 -5.82; Si -1.46 -4.21 5.83; Si -1.46 5.46 4.73; Si -4.14 1.82 5.83; Si 1.24 -1.72 7.07; Si 1.28 -1.82 -7.06; Si -1.42 -1.83 -7.06; Si -1.46 -1.74 7.09; Ni 5.32 4.74 -2.80; Ni 5.28 4.86 2.87; Si -6.84 -3.94 0.10; Ni -0.02 2.40 -7.59; Ni -0.11 2.47 7.59; Ni -5.43 -2.42 -5.32; Ni -5.47 -2.37 5.34; Si 6.63 2.97 -3.47; Si 3.98 5.37 -4.56; Si 6.62 3.06 3.52; Si 6.75 4.34 1.10; Si 3.96 5.45 4.67; Si -4.10 -4.25 -5.78; Si -4.11 -4.20 5.82; Si -1.39 0.59 -8.16; Si 3.98 -1.79 -7.07; Si 3.94 -1.73 7.11; Si 1.29 4.23 -7.05; Si -1.41 4.21 -7.05; Si 1.29 0.60 -8.23; Si 1.26 4.28 7.11; Si -4.13 -1.80 -7.09; Si -1.45 0.68 8.25; Si -1.44 4.30 7.08; Si 1.26 0.72 8.29; Si -4.14 -1.75 7.12; Ni 2.58 -3.55 7.59; Ni -0.06 6.00 -6.42; Ni -0.10 -5.97 6.47; Ni 2.67 -3.63 -7.57; Ni -2.78 -3.63 -7.58; Ni -2.79 -3.59 7.60; Ni -0.09 -1.08 8.86; Ni -0.07 -1.17 -8.86; Si -6.78 -5.45 2.28; Si -6.88 -5.52 -2.19; Si 3.94 4.23 -7.06; Si 3.94 0.62 -8.23; Si -4.14 0.59 -8.19; Si 3.94 4.27 7.12; Si 3.92 0.69 8.32; Si -4.13 0.66 8.27; Ni 5.29 2.39 -7.57; Ni 5.29 2.43 7.60; Si 6.64 5.33 -4.60; Si 6.62 5.46 4.67; Si 1.29 -2.99 -9.32; Si 1.23 -2.91 9.37; Si 1.29 -5.43 -8.16; Si -6.78 -4.26 -5.81; Si -6.82 -4.17 5.84; Si -1.41 3.04 -9.33; Si 1.24 -5.34 8.26; Si -1.43 -5.43 -8.18; Si -1.42 -2.95 9.38; Si -1.44 -5.36 8.27; Si 1.26 3.03 -9.42; Si -1.46 3.12 9.37; Si 1.22 3.10 9.46; Si -1.45 -3.02 -9.46; Ni 5.30 5.98 -6.39; Ni -2.71 1.23 -9.83; Ni -5.47 -5.95 6.50; Ni 2.62 1.22 -10.04; Ni -2.76 4.85 -8.86; Ni 2.57 4.88 -8.91; Ni 2.57 1.33 10.09; Ni 2.59 4.92 8.90; Ni -5.49 -1.10 8.90; Ni -2.78 4.94 8.86; Ni -2.79 1.29 10.06; Ni -5.51 -1.14 -8.92; Si 6.65 4.20 -7.07; Si 3.92 3.04 -9.36; Si 6.62 4.29 7.10; Si 3.95 -3.00 -9.41; Si 3.91 -2.92 9.46; Si -4.15 -2.98 -9.36; Si -4.14 -5.40 -8.22; Si 3.96 3.07 9.47; Si -4.16 -5.33 8.32; Si -4.12 -2.95 9.46; Si -1.45 -0.53 -10.63; Si 1.21 -0.54 -10.70; Si -1.35 -0.47 10.73; Si 1.17 -0.36 10.76; Ni -0.01 -4.79 -9.84; Ni -0.09 -4.74 10.06; Si 3.97 -0.41 10.76; Si 3.98 -0.56 -10.75; Si -4.18 -0.50 10.71; Si -4.18 -0.37 -10.77; Ni 2.50 -2.23 11.09; Ni -2.69 -2.25 11.08; Ni -2.90 -2.24 -11.06; Ni 2.55 -2.38 -11.13; Ni -0.14 3.65 -11.13; Ni -0.19 3.79 11.09; Si -1.24 1.81 11.67; Si 6.66 3.07 9.38; Si 6.63 3.01 -9.46; Si -6.78 -5.43 -8.22; Si 1.11 1.75 -11.79; Si -6.82 -5.30 8.29; Si -1.70 1.84 -11.76; Si -1.49 5.49 -10.69; Si 1.28 5.46 -10.74; Si 1.27 5.61 10.76; Si -1.52 5.66 10.76; Ni -5.46 -4.80 -10.04; Ni -5.51 -4.69 10.09; Si 1.45 -4.21 11.67; Ni -1.47 -4.22 -11.69; Si 0.99 -4.19 -11.76; Ni -4.16 1.80 -11.69; Si 4.23 1.73 -11.75; Si -1.59 -4.23 11.78; Ni -0.24 0.08 -12.64; Si 2.68 2.08 12.20; Si -4.28 1.79 11.78; Si 3.90 5.52 10.71; Si 3.90 5.66 -10.76; Ni 5.18 3.78 -11.06; Ni 5.39 3.77 11.08; Si -1.37 -2.07 -12.77; Si 1.10 -1.89 12.85; Si -3.85 -4.29 -11.75; Si 1.29 4.06 12.79; Si 3.98 -1.96 12.79; Si -1.59 4.13 12.85; Si -4.15 -1.95 12.81; Si 6.64 5.49 -10.63; Si 6.73 5.55 10.73; Ni 5.30 -0.04 12.78; Si -5.40 -3.94 12.20; Si 3.93 4.07 12.81; Ni 2.46 -5.95 -12.64; Si -6.97 -4.27 -11.79; Ni 2.61 5.98 12.78; Si 6.71 3.95 -12.77"}, "run_times": ["relaxations with the learned potential PET-MAD, which propose the guest's sites, 3 runs (96 to 252 atoms): 85 to 1,229 s each on 16 vCPUs (AMD EPYC, Intel Xeon).", "r²SCAN relaxation, 3 runs (96 atoms): 52 to 268 s each on 8 vCPUs (AMD EPYC, AMD EPYC 9755, Intel Xeon).", "r²SCAN single point, with a search for lower electronic states, in the DFT code, 2 runs (96 atoms): 416 to 1,245 s each on 8 vCPUs (AMD EPYC, Intel Xeon).", "PBEsol stresses of the perfect crystal, for its lattice, in the DFT code (3 atoms): 6 s on 16 vCPUs (AMD EPYC).", "PBEsol single point, with a search for lower electronic states, in the DFT code, 2 runs (96 atoms): 155 to 172 s each on 8 vCPUs (AMD EPYC).", "RPBE stresses of the perfect crystal, for its lattice, in the DFT code (3 atoms): 6 s on 16 vCPUs (AMD EPYC).", "RPBE single point, with a search for lower electronic states, in the DFT code, 2 runs (96 atoms): 210 to 682 s each on 8 vCPUs (AMD EPYC, Intel Xeon).", "r²SCAN relaxation, 2 runs (252 atoms): 16 to 18 s each on one H200.", "r²SCAN relaxation, 13 runs (252 atoms): 230 to 1,495 s each on 16 vCPUs (AMD EPYC, AMD EPYC 9755, Intel Xeon).", "r²SCAN single point, with a search for lower electronic states, in the DFT code, 2 runs (252 atoms): 54 to 87 s each on one H200.", "r²SCAN single point, with a search for lower electronic states, in the DFT code, 9 runs (252 atoms): 703 to 2,629 s each on 32 vCPUs (AMD EPYC, Intel Xeon).", "PBEsol single point, with a search for lower electronic states, in the DFT code (252 atoms): 619 s on 16 vCPUs (Intel Xeon).", "PBEsol single point, with a search for lower electronic states, in the DFT code, 2 runs (252 atoms): 28 to 39 s each on one H200.", "RPBE single point, with a search for lower electronic states, in the DFT code (252 atoms): 1,699 s on 16 vCPUs (Intel Xeon).", "RPBE single point, with a search for lower electronic states, in the DFT code, 3 runs (252 atoms): 31 to 52 s each on one H100.", "r²SCAN single point, with a search for lower electronic states, in the DFT code, 2 runs (252 atoms): 88 to 127 s each on one H100.", "PBEsol single point, with a search for lower electronic states, in the DFT code, 2 runs (252 atoms): 40 to 41 s each on one H100.", "RPBE single point, with a search for lower electronic states, in the DFT code (252 atoms): 37 s on one H200."]}